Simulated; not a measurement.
{"formula": "C18H20N2O6S2", "space_group": "C2", "property": "electric field gradients and quadrupole couplings", "method": {"name": "r²SCAN+rVV10", "program": "dft", "known_error": "In our tests on 74 crystals, 83 quadrupole couplings of various elements lay typically 10% from the measured ones, and within 25% four times in five, though small ones can be far off."}, "notes": ["The gradients are for atoms at rest. Vzz is the tensor's principal value of largest size. A coupling is the size of eQVzz/h, for the isotope's tabulated quadrupole moment Q (Stone, IAEA, INDC(NDS)-0833, 2021). A site's number counts its element's sites in the structure's order.", "Our tests had no ²H, and no ¹⁴N in a molecule. Where water or a CH₃, NH₃ or NH₄ group turns, a measured coupling is an average, and can be far smaller.", "The remaining notes are on the crystal's structure and ground state.", "In a crystal of molecules, the gap in r²SCAN+rVV10 was typically 35 to 45% narrower than by G₀W₀ in our tests."], "caution": "Some of these results are doubtful; see the notes after them.", "values": {"sites": {"C1": {"Vzz_1e21_V_per_m2": 3.05, "asymmetry": 0.55}, "C2": {"Vzz_1e21_V_per_m2": -2.72, "asymmetry": 0.83}, "C3": {"Vzz_1e21_V_per_m2": 1.6, "asymmetry": 0.4}, "C4": {"Vzz_1e21_V_per_m2": 2.83, "asymmetry": 0.51}, "C5": {"Vzz_1e21_V_per_m2": 3.45, "asymmetry": 0.07}, "C6": {"Vzz_1e21_V_per_m2": 2.41, "asymmetry": 0.76}, "C7": {"Vzz_1e21_V_per_m2": 1.06, "asymmetry": 0.66}, "C8": {"Vzz_1e21_V_per_m2": 3.16, "asymmetry": 0.34}, "C9": {"Vzz_1e21_V_per_m2": 3.35, "asymmetry": 0.32}, "H1": {"Vzz_1e21_V_per_m2": 2.87, "asymmetry": 0.05, "isotope": "2H", "quadrupole_coupling_size_MHz": 0.198, "highest_NQR_line_MHz": 0.151}, "H2": {"Vzz_1e21_V_per_m2": 2.64, "asymmetry": 0.04, "isotope": "2H", "quadrupole_coupling_size_MHz": 0.182, "highest_NQR_line_MHz": 0.139}, "H3": {"Vzz_1e21_V_per_m2": 2.77, "asymmetry": 0.04, "isotope": "2H", "quadrupole_coupling_size_MHz": 0.191, "highest_NQR_line_MHz": 0.145}, "H4": {"Vzz_1e21_V_per_m2": 2.85, "asymmetry": 0.07, "isotope": "2H", "quadrupole_coupling_size_MHz": 0.197, "highest_NQR_line_MHz": 0.151}, "H5": {"Vzz_1e21_V_per_m2": 3.14, "asymmetry": 0.18, "isotope": "2H", "quadrupole_coupling_size_MHz": 0.217, "highest_NQR_line_MHz": 0.173}, "H6": {"Vzz_1e21_V_per_m2": 2.62, "asymmetry": 0.06, "isotope": "2H", "quadrupole_coupling_size_MHz": 0.181, "highest_NQR_line_MHz": 0.139}, "H7": {"Vzz_1e21_V_per_m2": 2.55, "asymmetry": 0.01, "isotope": "2H", "quadrupole_coupling_size_MHz": 0.176, "highest_NQR_line_MHz": 0.133}, "H8": {"Vzz_1e21_V_per_m2": 3.4, "asymmetry": 0.18, "isotope": "2H", "quadrupole_coupling_size_MHz": 0.235, "highest_NQR_line_MHz": 0.187}, "H9": {"Vzz_1e21_V_per_m2": 2.52, "asymmetry": 0.05, "isotope": "2H", "quadrupole_coupling_size_MHz": 0.174, "highest_NQR_line_MHz": 0.133}, "H10": {"Vzz_1e21_V_per_m2": 2.51, "asymmetry": 0.06, "isotope": "2H", "quadrupole_coupling_size_MHz": 0.173, "highest_NQR_line_MHz": 0.133}, "O1": {"Vzz_1e21_V_per_m2": -13.6, "asymmetry": 0.4, "isotope": "17O", "quadrupole_coupling_size_MHz": 8.41, "highest_NQR_line_MHz": 2.45}, "O2": {"Vzz_1e21_V_per_m2": -16.5, "asymmetry": 0.95, "isotope": "17O", "quadrupole_coupling_size_MHz": 10.2, "highest_NQR_line_MHz": 2.72}, "O3": {"Vzz_1e21_V_per_m2": -15.9, "asymmetry": 0.95, "isotope": "17O", "quadrupole_coupling_size_MHz": 9.86, "highest_NQR_line_MHz": 2.63}, "N": {"Vzz_1e21_V_per_m2": -8.57, "asymmetry": 0.14, "Vzz_axis": "at 87° to its shortest bond (to C)", "isotope": "14N", "quadrupole_coupling_size_MHz": 4.24, "highest_NQR_line_MHz": 3.33}, "S": {"Vzz_1e21_V_per_m2": -30.4, "asymmetry": 0.56, "isotope": "33S", "quadrupole_coupling_size_MHz": 51.1, "highest_NQR_line_MHz": 26.9}}}, "structure": {"cell": {"a": 16.733, "b": 7.613, "c": 7.427, "beta": 107.44}, "sites": [["C", "4c", 0.037, 0.0212, 0.3494], ["C", "4c", 0.0502, 0.9505, 0.6738], ["C", "4c", 0.1175, 0.9848, 0.8596], ["C", "4c", 0.1578, 0.522, 0.1835], ["C", "4c", 0.175, 0.0547, 0.6085], ["C", "4c", 0.1789, 0.5, 0.3701], ["C", "4c", 0.1967, 0.9634, 0.8006], ["C", "4c", 0.22, 0.5318, 0.0739], ["C", "4c", 0.2327, 0.9844, 0.5018], ["H", "4c", 0.0922, 0.5325, 0.1016], ["H", "4c", 0.11, 0.1193, 0.9042], ["H", "4c", 0.1128, 0.896, 0.9712], ["H", "4c", 0.1307, 0.4963, 0.4409], ["H", "4c", 0.1673, 0.0911, 0.2661], ["H", "4c", 0.1828, 0.1974, 0.6256], ["H", "4c", 0.2053, 0.8237, 0.7756], ["H", "4c", 0.2159, 0.4812, 0.8147], ["H", "4c", 0.2166, 0.8455, 0.468], ["H", "4c", 0.2279, 0.6696, 0.0382], ["O", "4c", 0.0607, 0.0713, 0.2167], ["O", "4c", 0.1899, 0.4317, 0.9052], ["O", "4c", 0.2277, 0.0786, 0.3322], ["N", "4c", 0.085, 1.0153, 0.5315], ["S", "4c", 0.0289, 0.7043, 0.6445]], "relaxed_in": "r²SCAN+rVV10", "starting_structure": "a measured one from the Crystallography Open Database"}, "ground_state": {"method": "r²SCAN+rVV10", "program": "dft", "energy_above_hull_meV_per_atom": 233, "magnetic_order": "none"}, "notes_on_the_results": {"notes": ["Among the atoms of N, Vzz lies along 2 different directions.", "By Löwdin's projections, N's p orbital along the axis of Vzz holds 1.57 electrons, and the two across it 1.18 each on average. These counts move charge from anions to cations, so they compare only between sites with like neighbours, and to about 0.03 electron. In our tests such counts followed large changes of a gradient, but not always those of about 10%.", "Where the asymmetry is near 1, Vzz's sign and axis say little.", "The remaining notes are on the crystal's structure and ground state.", "Its volume ends 8% smaller and its cell's b ends 7% shorter than in the measured structure from which it began. The calculation leaves out thermal and zero-point expansion."]}, "run_times": {"this_property": ["r²SCAN+rVV10 single point with electric field gradients (48 atoms, 84 k-points): 25 s on 16 vCPUs (AMD EPYC).", "r²SCAN+rVV10 single point (48 atoms, 84 k-points): 34 s on 16 vCPUs (AMD EPYC).", "Together these used 16 vCPU-minutes."]}}